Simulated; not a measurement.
{"formula": "ZrFe2", "space_group": "P6_3/mmc", "property": "relaxed structure and formation energy", "method": {"name": "r²SCAN", "program": "dft", "known_error": "On magnetic metals in our tests, it missed measured formation enthalpies by 0.08 eV per atom and volumes by 2% on average. Its competing phases and elements may have used any of our builds. Put on one zero, their energies agreed within 0.13 meV per atom in nine of ten, but about one magnetic run in fifty ended in another state."}, "notes": ["A learned potential took the relaxation's first steps, and DFT finished it. No distortion of lower symmetry was looked for, except any that an order of spins or orbitals brings, so the crystal may be unstable against one.", "The hull is built from a list of measured and predicted phases of these elements, in the same method. Most of those were relaxed by a learned potential and then loosely by DFT, which in a few left the potential's cell as it was.", "In our tests the cohesive energies of 22 transition metals missed by 0.4 eV per atom on average, and a compound carries its elements' errors in proportion.", "The states at the Fermi level are averaged over about 0.1 eV.", "A label such as Zr1 counts that element's sites, in the structure's order.", "The formation energy is relative to ω-Zr (lower in r²SCAN than its usual form) and ferromagnetic bcc Fe.", "The relaxed crystal is itself among the listed phases, one from the Materials Project.", "r²SCAN puts the magnetic metals Cr, Fe and Co too low in energy beside many of their compounds, so one that has been made can seem unstable, most of all where that element is among its competing phases. In our tests, the formation energies of CoSb, Co₂P, Zr₂Co, HfCo₂, FeGe, FeSi and Cr₃Si lay about 0.1 to 0.2 eV per atom above measured ones, but those of Pt's alloys with Cr or Fe (CrPt₃, FePt, FePt₃ and Fe₃Pt) lay about as far below.", "r²SCAN can give a metal moments that are too large, or that the real one lacks, and can choose the wrong order."], "structure": {"cell": {"a": 5.027, "c": 16.43}, "sites": [["Zr", "4e", 0, 0, 0.0946], ["Zr", "4f", "1/3", "2/3", 0.1563], ["Fe", "4f", "1/3", "2/3", 0.6237], ["Fe", "6g", 0.5, 0, 0], ["Fe", "6h", 0.8334, 0.6668, 0.25]], "relaxed_in": "r²SCAN", "before_relaxation": {"source": "a calculated one from the Materials Project", "space_group": "P6_3/mmc", "cell": {"a": 5.023, "c": 16.426}, "sites": [["Zr", "4e", 0, 0, 0.0947], ["Zr", "4f", "1/3", "2/3", 0.1562], ["Fe", "4f", "1/3", "2/3", 0.6237], ["Fe", "6g", 0.5, 0, 0], ["Fe", "6h", 0.8334, 0.6668, 0.25]]}}, "values": {"formation_energy_eV_per_atom": -0.198, "energy_above_hull_meV_per_atom": 0, "cohesive_energy_eV_per_atom": 5.2, "band_gap_eV": 0.0, "states_at_fermi_level_per_eV_per_atom": 0.61, "unenhanced_sommerfeld_coefficient_mJ_per_K2_per_mol_of_atoms": 1.43, "density_g_per_cm3": 7.5, "volume_Å3_per_atom": 14.98, "magnetic_order": "ferrimagnetic", "kind_of_order_is_decided_in_this_method": true, "net_moment_μB_per_formula_unit": 3.64, "dimensions_of_bonding": 3, "is_polar": false, "nearest_neighbours_Å": {"Fe–Fe": 2.5, "Zr–Fe": 2.94}, "neighbours": {"Zr1": "12 Fe (6 at 2.94 and 6 at 2.96 Å) and 4 Zr (3 at 3.07 and 1 at 3.11 Å)", "Zr2": "12 Fe at 2.95 Å and 4 Zr (3 at 3.07 and 1 at 3.08 Å)", "Fe1": "6 Fe (3 at 2.50 and 3 at 2.53 Å) and 6 Zr (3 at 2.94 and 3 at 2.95 Å) [icosahedron]", "Fe2": "6 Fe (2 at 2.50 and 4 at 2.51 Å) and 6 Zr (2 at 2.95 and 4 at 2.96 Å) [icosahedron]", "Fe3": "6 Fe (4 at 2.51 and 2 at 2.53 Å) and 6 Zr (2 at 2.94 and 4 at 2.95 Å) [icosahedron]"}, "lowest_mixture_of_other_formulas": [{"formula": "ZrFe3", "space_group": "P6_3/mmc", "share_of_atoms": 0.606, "formation_energy_eV_per_atom": -0.133, "structure_is_from": "Alexandria"}, {"formula": "Zr6Fe7", "space_group": "R-3m", "share_of_atoms": 0.394, "formation_energy_eV_per_atom": -0.098, "structure_is_from": "Alexandria"}], "energy_above_that_mixture_meV_per_atom": -79}, "measured": ["Measured on ZrFe2 (C15 Laves, Fd-3m): density 7614 kg/m³, or 7.614 g/cm³ (polycrystal, theoretical density from lattice constant, XRD).", "Measured on Fe2Zr (Fd-3m): density 7.69 g/cm³.", "Measured on ZrFe2 (C15 Laves, Fd-3m): density 7614 kg/m³ (polycrystal, X-ray density).", "Measured on ZrFe2 (Fd-3m): formation enthalpy -75 kJ/mol.", "Measured on ZrFe2 (Fd-3m): formation enthalpy -75 kJ/mol (give or take 0.021, at 298 K, from a review of thermodynamic studies).", "Measured on ZrFe2 (Fd-3m): net moment 1.15 μB/atom (at 4.2 K, from the saturation magnetisation, on a single crystal).", "Measured on ZrFe2 (MgCu2 type, Fd-3m): saturation moment per atom 1.03 μB.", "Measured on ZrFe2 (Fd-3m): volume 14.83 Å³/atom (diffraction)."], "notes_on_the_results": {"notes": ["Another structure of this formula, a measured one (COD 1523305) in space group Fd-3m, lies 2 meV per atom below the crystal, which counts as a tie, and has nearly the same volume."]}, "run_times": {"relaxation_and_ground_state": ["The learned potential PET-OMat, first guess at the structure, which DFT may not use (24 atoms): 11 s on 4 vCPUs (AMD EPYC).", "r²SCAN single point, 2 runs (24 atoms, spin-polarised): 75 s (50 k-points) and 92 s (192 k-points, light settings) on 4 vCPUs (Intel Xeon).", "r²SCAN single point, 2 runs (spin-polarised, light settings): 28 s (24 atoms, 192 k-points) and 6.0 min (48 atoms, 96 k-points) on one H100 GPU.", "r²SCAN relaxation, 2 runs (24 atoms, 192 k-points, spin-polarised): 89 s (5 steps) and 4.2 min (6 steps) on 4 vCPUs (Intel Xeon 6975P-C).", "r²SCAN relaxation (24 atoms, 192 k-points, spin-polarised, 5 steps): 65 s on 16 vCPUs (AMD EPYC).", "r²SCAN single point, 10 runs: from 13 s (24 atoms, 192 k-points, light settings) to 6.4 min (24 atoms, 192 k-points, spin-polarised, light settings) on 4 vCPUs, summing to 28 min.", "r²SCAN single point (24 atoms, 300 k-points, spin-polarised): 42 s on 16 vCPUs (AMD EPYC).", "r²SCAN single point with band energies (24 atoms, 300 k-points, bands at 78 k-points, spin-polarised): 39 s on 16 vCPUs (AMD EPYC).", "Together these used 3.1 vCPU-hours and 6.5 min of an H100."]}}